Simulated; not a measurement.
{"formula": "LiCo5S8", "space_group": "F-43m", "property": "relaxed structure and formation energy", "method": {"name": "r²SCAN", "program": "dft", "known_error": "On magnetic metals in our tests, it missed measured formation enthalpies by 0.08 eV per atom and volumes by 2% on average. Its competing phases and elements may have used any of our builds. Put on one zero, their energies agreed within 0.13 meV per atom in nine of ten, but about one magnetic run in fifty ended in another state."}, "notes": ["A learned potential took the relaxation's first steps, and DFT finished it. No distortion of lower symmetry was looked for, except any that an order of spins or orbitals brings, so the crystal may be unstable against one.", "The hull is built from a list of measured and predicted phases of these elements, in the same method. Most of those were relaxed by a learned potential and then loosely by DFT, which in a few left the potential's cell as it was.", "In our tests the cohesive energies of 22 transition metals missed by 0.4 eV per atom on average, and a compound carries its elements' errors in proportion.", "The states at the Fermi level are averaged over about 0.1 eV.", "A label such as Co1 counts that element's sites, in the structure's order.", "The formation energy is relative to bcc Li, ferromagnetic fcc Co (lower in r²SCAN than its usual form) and orthorhombic S₈.", "Our list of phases has no other structure of this formula, so none was compared.", "Without a U, r²SCAN can turn an insulating sulfide or selenide with moments into a metal, as r²SCAN did GaV₄S₈ in our tests, though most such metals had no gap in HSE06 either.", "r²SCAN can give a metal moments that are too large, or that the real one lacks, and can choose the wrong order."], "caution": "Some of these results are doubtful; see the notes after them.", "values": {"formation_energy_eV_per_atom": -0.6, "energy_above_hull_meV_per_atom": 25, "cohesive_energy_eV_per_atom": 4.09, "band_gap_eV": 0.0, "states_at_fermi_level_per_eV_per_atom": 0.37, "unenhanced_sommerfeld_coefficient_mJ_per_K2_per_mol_of_atoms": 0.88, "density_g_per_cm3": 4.32, "volume_Å3_per_atom": 15.34, "magnetic_order": "ferromagnetic", "kind_of_order_is_decided_in_this_method": true, "net_moment_μB_per_formula_unit": 2.0, "dimensions_of_bonding": 3, "is_polar": false, "nearest_neighbours_Å": {"Co–S": 2.22, "Li–S": 2.31}, "neighbours": {"Li": "4 S at 2.31 Å [LiS₄ tetrahedron]", "Co1": "4 S at 2.24 Å [CoS₄ tetrahedron]", "Co2": "6 S (3 at 2.22 and 3 at 2.30 Å) [CoS₆ octahedron, angles 83 to 97°]", "S1": "4 Co (1 at 2.24 and 3 at 2.30 Å)", "S2": "3 Co at 2.22 Å and 1 Li at 2.31 Å"}, "shortest_distances_of_other_pairs_Å": {"Co–Co": 3.31, "Li–Co": 3.94}, "lowest_mixture_of_other_formulas": [{"formula": "Co3S4", "space_group": "Fd-3m", "share_of_atoms": 0.5, "formation_energy_eV_per_atom": -0.541, "structure_is_from": "the Materials Project"}, {"formula": "LiCoS2", "space_group": "P-3m1", "share_of_atoms": 0.286, "formation_energy_eV_per_atom": -0.894, "structure_is_from": "the Materials Project"}, {"formula": "CoS2", "space_group": "Pa-3", "share_of_atoms": 0.214, "formation_energy_eV_per_atom": -0.46, "structure_is_from": "the Materials Project"}], "energy_above_that_mixture_meV_per_atom": 25}, "structure": {"cell": {"a": 9.505}, "sites": [["Li", "4a", 0, 0, 0], ["Co", "4c", 0.25, 0.25, 0.25], ["Co", "16e", 0.627, 0.627, 0.627], ["S", "16e", 0.3861, 0.3861, 0.3861], ["S", "16e", 0.8597, 0.8597, 0.8597]], "relaxed_in": "r²SCAN", "before_relaxation": {"source": "a calculated one from the Alexandria database", "space_group": "F-43m", "cell": {"a": 9.49}, "sites": [["Li", "4a", 0, 0, 0], ["Co", "4c", 0.25, 0.25, 0.25], ["Co", "16e", 0.6267, 0.6267, 0.6267], ["S", "16e", 0.3844, 0.3844, 0.3844], ["S", "16e", 0.8593, 0.8593, 0.8593]]}}, "notes_on_the_results": {"notes": ["Through its 4 S, Li shares corners with 12 Co. Through its 4 S, Co1 shares corners with 12 Co (Co–S–Co 121°). Through its 6 S, Co2 shares edges with 6 Co, and corners with 3 Li and 3 Co (Co–S–Co 121°).", "The relaxed crystal is itself among the listed phases, one from Alexandria.", "The Co ions lie on a symmetry axis and, by a rough count from the net moment, may have their d level partly filled. Uniform strains that split it led to no clearly lower state, but no run started from a Jahn–Teller distortion that alternates from ion to ion. So r²SCAN could have missed a gap that needs such a distortion, or an order of the orbitals or charges.", "Its Fermi level lies about 0.3 eV below a gap of about 0.4 eV, with 1 hole between them for every 14 atoms."]}, "run_times": {"relaxation_and_ground_state": ["The learned potential PET-OMat, first guess at the structure, which DFT may not use (14 atoms): 8 s on 4 vCPUs (Intel Xeon).", "r²SCAN single point, 19 runs (14 atoms): from 7 s to 37 s (both of those: 4×4×4 k-mesh, spin-polarised, light settings) on 4 vCPUs, summing to 5.6 min.", "r²SCAN single point, 13 runs (spin-polarised): from 9 s (14 atoms, 8×8×8 k-mesh) to 49 s (56 atoms, 128 k-points) on 16 vCPUs, summing to 5.0 min.", "r²SCAN relaxation (14 atoms, 6×6×6 k-mesh, spin-polarised, 6 steps): 12 s on 16 vCPUs (AMD EPYC).", "r²SCAN single point with band energies, 3 runs (14 atoms, 8×8×8 k-mesh, spin-polarised): from 13 s (bands at 45 k-points) to 21 s (bands at 19 k-points) on 16 vCPUs, summing to 50 s.", "Together these used 2.0 vCPU-hours."]}}